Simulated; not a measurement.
{"formula": "EuOBr", "space_group": "P4/nmm", "property": "electric field gradients and quadrupole couplings", "method": {"name": "r²SCAN+rVV10", "program": "dft", "known_error": "In our tests on 74 crystals, none a known magnet or with a U, 83 quadrupole couplings lay typically 10% from the measured ones, but small ones can be far off, and in four salts with nearly degenerate d orbitals Fe's Mössbauer splittings were mostly 1.6 to 3 times too large."}, "notes": ["The gradients are for atoms at rest. Vzz is the tensor's principal value of largest size. A coupling is the size of eQVzz/h, for the isotope's tabulated quadrupole moment Q (Stone, IAEA, INDC(NDS)-0833, 2021).", "Spin–orbit coupling is left out, which can move the gradients at and beside Eu. In our tests it moved some heavy elements' by next to nothing, and Bi's in Bi₂Se₃ by over half.", "The gradients are those of the magnetic state, whose order, uneven filling of the orbitals or slight distortion can give a site a gradient or an asymmetry that the structure's symmetry forbids. Where it makes a site's atoms differ, the largest is given. An NQR line leaves out the hyperfine field of that order, which would split it.", "The remaining notes are on the crystal's structure and ground state.", "r²SCAN can make the volume of a compound of divalent Eu 5% too small. It also binds trivalent Eu too weakly, by about 0.6 eV for each Eu atom beyond its usual error, in our test against measurement."], "caution": "Some of these results are doubtful; see the notes after them.", "values": {"sites": {"Eu": {"Vzz_1e21_V_per_m2": null}, "O": {"Vzz_1e21_V_per_m2": -1.57, "asymmetry": 0.0, "isotope": "17O", "quadrupole_coupling_size_MHz": 0.975, "highest_NQR_line_MHz": 0.292}, "Br": {"Vzz_1e21_V_per_m2": -6.51, "asymmetry": 0.0, "Vzz_axis": "along c", "isotope": "79Br", "quadrupole_coupling_size_MHz": 48.6, "highest_NQR_line_MHz": 24.3}}}, "structure": {"origin_choice": 2, "cell": {"a": 3.898, "c": 8.072}, "sites": [["Eu", "2c", 0.25, 0.25, 0.1483], ["O", "2a", 0.75, 0.25, 0], ["Br", "2c", 0.25, 0.25, 0.656]], "relaxed_in": "r²SCAN+rVV10", "starting_structure": "a measured one from the Crystallography Open Database"}, "ground_state": {"method": "r²SCAN+rVV10", "program": "dft", "energy_above_hull_meV_per_atom": 0, "magnetic_order": "ferromagnetic", "kind_of_order_is_decided_in_this_method": false}, "notes_on_the_results": {"notes": ["In 10²¹ V/m², Vzz comes out as +11.6 (asymmetry 0.00) at Eu. That isn't given as a value, since the f shell isn't half full, and this calculation can't be relied on for which of its orbitals are filled.", "By Löwdin's projections, Br's p orbital along the axis of Vzz holds 1.82 electrons, and the two across it 1.77 each on average. These counts move charge from anions to cations, so they compare only between sites with like neighbours, and to about 0.03 electron. In our tests an imbalance of under 0.2 electron followed the gradient poorly.", "At O, a coarser mesh of k-points may change the gradient by up to a quarter, or by 0.04 × 10²¹ V/m² where it is small.", "The remaining notes are on the crystal's structure and ground state.", "Its Eu has a moment of about 6 μB, which marks it as trivalent, or nearly so. The real trivalent ion has no moment in its ground state, since its orbital moment, which is left out here, cancels its spin. r²SCAN+rVV10 also puts its one empty majority-spin 4f level at or just above the Fermi level, which closes any real gap or makes it far too narrow.", "The magnetic order is undecided, since the lowest states are too close to rank with confidence.", "r²SCAN puts europium's filled 4f states too high, which often closes a gap, and then makes its magnetic order unreliable. In that functional the crystal's electrons nearly fill whole bands, so the real one may well be a semiconductor.", "r²SCAN+rVV10 can choose the wrong magnetic order in a metal."]}, "run_times": {"this_property": ["r²SCAN+rVV10 single point with electric field gradients, 2 runs (6 atoms, spin-polarised): 29 s (1,536 k-points) and 40 s (3,150 k-points) on 16 vCPUs (AMD EPYC).", "r²SCAN+rVV10 single point (6 atoms, 1,024 k-points, spin-polarised): 12 s on 16 vCPUs (AMD EPYC).", "Together these used 22 vCPU-minutes."]}}